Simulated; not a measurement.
{"formula": "Ba2GeS3F2", "space_group": "Pnma", "property": "lattice thermal conductivity", "of": {"temperature_K": 600}, "method": {"name": "the phonons' Boltzmann equation with three-phonon, four-phonon and isotope scattering, and wave-like tunnelling between branches, on forces from r²SCAN", "program": "The DFT code, phono3py 4.13 and FourPhonon 1.3, with our own scripts for the force constants", "known_error": "In our test of r²SCAN near 300 K on 7 crystals with such strongly damped phonons, it was typically a factor of 1.4 from the measured value, and mostly too low."}, "notes": ["The crystal is taken as perfectly ordered, and any mixing of its elements on one kind of site, as in a solid solution, would usually lower the conductivity, and greatly if their masses differ widely.", "The conductivity is a mean over directions, for the perfect lattice as it is at 0 K, whether or not that survives to this temperature.", "The force constants were fitted to the forces in 46 randomly displaced supercells, with Born charges found by perturbation theory with r²SCAN.", "The strongest bonds set the cubic forces' share, which says little of a loosely held atom.", "The carriers' medians are weighted by the heat that each mode carries, and that of the free path needn't be the product of the other two. These medians follow whichever modes still carry the heat, so more scattering can raise them.", "Branches are counted from the lowest at each wavevector.", "The phonons' mesh has 147 wavevectors, and a listed mode's share of the heat is that of all its equivalent wavevectors together. The modes nearest Γ also stand for the longer waves that the mesh misses, so their shares, and those of the lowest frequencies, depend on the mesh.", "Tunnelling between branches is in the conductivity, and is left out of the shares of the heat and of the medians.", "An element's sites are numbered in the order in which the structure lists them.", "Wavevectors q are in the reciprocal axes of the conventional cell.", "The remaining notes are on the crystal's structure and ground state.", "The gap in r²SCAN is typically 20 to 30% too narrow, by our tests."], "caution": "Some of these results are doubtful; see the notes after them.", "values": {"conductivity_W_per_m_K": 1.4, "conductivity_by_axis_W_per_m_K": {"a": 1.8, "b": 1.3, "c": 1.2}, "isotopically_pure_conductivity_W_per_m_K": 1.4, "conductivity_in_100_nm_grains_W_per_m_K": 1.1, "conductivity_by_axis_within_one_100_nm_grain_W_per_m_K": {"a": 1.5, "b": 0.96, "c": 0.94}, "frequency_below_which_heat_is_carried_in_100_nm_grains_cm-1": {"50%": 45, "90%": 142}, "percent_of_heat_by_the_lowest_three_branches_in_100_nm_grains": 46, "lattice_thermal_diffusivity_mm2_per_s": 0.81, "isochoric_heat_capacity_MJ_per_m3_K": 1.76, "heat_carriers": {"median_free_path_nm": 22, "median_speed_km_per_s": 2.2, "median_lifetime_ps": 7.3, "percent_of_heat_capacity_that_carries_half_the_heat": 0.57}, "frequency_below_which_heat_is_carried_cm-1": {"50%": 40, "90%": 108}, "percent_of_heat_by_frequency_cm-1": {"0 to 25": 22, "25 to 50": 42, "50 to 75": 20, "75 to 100": 5, "100 to 125": 3, "125 to 150": 1, "150 to 175": 0, "175 to 200": 1, "200 to 225": 1, "over 225": 5}, "percent_of_heat_by_branch": {"1": 18, "2": 21, "3": 11, "4": 15, "5": 11, "6": 3, "7 to 96": 21}, "modes_that_carry_the_most_heat": [{"branch": 4, "at": "q = (0, 1/3, 0)", "equivalent_wavevectors": 2, "frequency_cm-1": 27, "speed_km_per_s": 4.4, "lifetime_ps": 36, "percent_of_heat": 6.9}, {"branch": 2, "at": "q = (0, 0, 1/7)", "equivalent_wavevectors": 2, "frequency_cm-1": 17, "speed_km_per_s": 2.3, "lifetime_ps": 54, "percent_of_heat": 3.5}, {"branch": 1, "at": "q = (1/7, 0, 0)", "equivalent_wavevectors": 2, "frequency_cm-1": 18, "speed_km_per_s": 2.3, "lifetime_ps": 48, "percent_of_heat": 3.5}, {"branch": 5, "at": "q = (1/7, 1/3, 1/7)", "equivalent_wavevectors": 8, "frequency_cm-1": 50, "speed_km_per_s": 3.7, "lifetime_ps": 6.3, "percent_of_heat": 3.2}, {"branch": 4, "at": "q = (1/7, 0, 1/7)", "equivalent_wavevectors": 4, "frequency_cm-1": 43, "speed_km_per_s": 3.8, "lifetime_ps": 10, "percent_of_heat": 3.1}, {"branch": 5, "at": "q = (1/7, 1/3, 0)", "equivalent_wavevectors": 4, "frequency_cm-1": 43, "speed_km_per_s": 4.1, "lifetime_ps": 8.8, "percent_of_heat": 3.1}, {"branch": 3, "at": "q = (1/7, 0, 0)", "equivalent_wavevectors": 2, "frequency_cm-1": 34, "speed_km_per_s": 4.2, "lifetime_ps": 13, "percent_of_heat": 3.0}, {"branch": 2, "at": "q = (0, 1/3, 0)", "equivalent_wavevectors": 2, "frequency_cm-1": 15, "speed_km_per_s": 2.6, "lifetime_ps": 39, "percent_of_heat": 2.5}], "heat_capacity_weighted_anharmonic_linewidth_percent_of_frequency": 4.5, "cubic_forces_at_classical_thermal_displacements_percent_of_harmonic": 28, "four_phonon_percent_of_heat_carrying_phonons_scattering": 11, "tunnelling_percent_of_conductivity": 15}, "structure": {"cell": {"a": 6.12, "b": 18.855, "c": 6.389}, "sites": [["Ba", "8d", 0.2467, 0.0786, 0.0035], ["Ge", "4c", 0.3378, 0.25, 0.4035], ["S", "4c", 0.2163, 0.25, 0.0664], ["S", "8d", 0.2451, 0.1458, 0.5197], ["F", "8d", 0.0011, 0.0014, 0.7472]], "relaxed_in": "r²SCAN", "starting_structure": "a guess, made by putting other elements into another crystal's structure, and relaxing or resizing it with learned potentials"}, "ground_state": {"method": "r²SCAN", "program": "dft", "energy_above_hull_meV_per_atom": 0, "magnetic_order": "none"}, "notes_on_the_results": {"notes": ["The conductivity would be 12% higher without four-phonon scattering, and unchanged in the relaxation-time approximation.", "Our own correction for the longest sound waves, which phono3py's mesh samples poorly, gives 15% of the conductivity.", "The grains' walls are taken to scatter every phonon. The conductivity in grains includes 0.22 W/(m K) of tunnelling, which was calculated again with the walls' scattering added to the modes' widths. The values by axis within one grain include tunnelling.", "Tunnelling isn't calculated again for the mean values without four-phonon scattering and with one isotope of each element, but is held at 0.22 W/(m K).", "By the fitted force constants, the lowest optical mode at Γ is 34 cm⁻¹, moving the atoms mostly along c, with 82% of its kinetic energy on Ba and 11% on F; and the lowest mode of the waves that double the cell, at q = (0, 1/2, 0), is 20 cm⁻¹, moving the atoms mostly along c, with 62% of its kinetic energy on Ba, 18% on S (12% on S2) and 12% on Ge. Under 40 cm⁻¹ the fit can be off by tens of cm⁻¹, and can hide a weak instability. A mode can be low because its atoms are heavy, so these shares needn't show which atom is held most loosely.", "At 600 K its phonons are strongly damped. Heat then also shifts their frequencies, which is left out, and can change the value by a third or more.", "A separate calculation of its harmonic spectrum, by frozen waves, found no imaginary mode at its own wavevectors."]}, "run_times": {"this_property": ["Drawing of randomly displaced supercells: 2 s on 4 vCPUs (AMD EPYC).", "r²SCAN single point, 50 runs: from 9 s (96 atoms, 2 k-points) to 40 s (160 atoms, 2 k-points) on 16 vCPUs (AMD EPYC), summing to 16 min.", "r²SCAN DFPT permittivity and Born charges with their ground state (32 atoms, 12 k-points, further k-points of its own for the field's response): 19 s on 16 vCPUs (AMD EPYC).", "phono3py and FourPhonon, phonon Boltzmann transport with three-phonon scattering and randomly sampled four-phonon processes, after a fit of force constants to given forces (32 atoms, 147 three-phonon q-points): 11 min on 16 vCPUs (AMD EPYC).", "Together these used 7.4 vCPU-hours."]}}